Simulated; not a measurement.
{"formula": "Nb2NiSe2S4", "space_group": "C2/m", "property": "one free layer's structure and bands, and the energy to peel it off the crystal", "method": {"name": "r²SCAN+rVV10", "program": "dft", "known_error": "In our tests its exfoliation energies lay within the wide scatter of measurements for three crystals and 35% under the one measurement for a fourth, and of gapless layers only graphene has been compared, whose work function it put 0.3 eV too low."}, "notes": ["The layer's values leave out spin–orbit coupling.", "The shortest contact between the crystal's layers is S–S.", "The layer was relaxed with about 14 Å of vacuum between its images, keeping its symmetry, and wasn't tested for distortions or unstable vibrations. Its cell is converged to about 0.3% by its stress, with any steps made between relaxations in fixed cells.", "The space group and the ground state are the bulk crystal's, as are the sizes of the errors in the later notes, though their warnings about the method hold for the layer too."], "structure": {"free_layer": {"layer_group_in_its_standard_setting": "c2/m11", "cell": {"a": 3.316, "b": 9.095, "gamma": 100.51}, "columns": ["element", "x", "y", "height_Å"], "atoms": [["Ni", 0.0, 0.0, 0.0], ["Nb", 0.3514, 0.7028, -0.423], ["Nb", 0.6486, 0.2972, 0.423], ["Se", 0.1017, 0.2033, -1.428], ["Se", 0.8983, 0.7967, 1.428], ["S", 0.9245, 0.849, -1.71], ["S", 0.7588, 0.5176, -1.277], ["S", 0.2412, 0.4824, 1.277], ["S", 0.0755, 0.151, 1.71]], "relaxed_in": "r²SCAN+rVV10"}, "bulk_crystal": {"cell": {"a": 12.18, "b": 3.317, "c": 9.865, "beta": 116.62}, "sites": [["Ni", "2a", 0, 0, 0], ["Nb", "4i", 0.3204, 0, 0.7107], ["Se", "4i", 0.0024, 0, 0.7663], ["S", "4i", 0.1997, 0, 0.116], ["S", "4i", 0.335, 0, 0.4555]], "relaxed_in": "r²SCAN+rVV10", "starting_structure": "a calculated one from the Open Quantum Materials Database"}}, "values": {"exfoliation_energy_meV_per_Å2": 22.3, "exfoliation_energy_meV_per_atom": 74, "layer_band_gap_eV": 0.0, "layer_states_at_fermi_level_per_eV_per_atom": 0.16, "layer_work_function_eV": 5.52, "layer_magnetic_order": "none", "layer_thickness_between_outermost_nuclei_Å": 3.42, "layer_strain_when_freed_percent": {"least": -0.4, "greatest": 0.0}, "layer_spacing_in_the_crystal_Å": 5.98, "shortest_contact_between_layers_Å": 3.46}, "ground_state": {"method": "r²SCAN+rVV10", "program": "dft", "energy_above_hull_meV_per_atom": 30, "magnetic_order": "none"}, "run_times": {"this_property": ["r²SCAN+rVV10 single point, 12 runs (9 atoms): from 11 s (102 k-points, cell with vacuum) to 33 s (102 k-points, spin-polarised, cell with vacuum) on 16 vCPUs (AMD EPYC), summing to 5.1 min.", "r²SCAN+rVV10 relaxation in a fixed cell, 5 runs (9 atoms, 102 k-points, cell with vacuum): from 14 s (5 steps) to 30 s (6 steps) on 16 vCPUs (AMD EPYC), summing to 99 s.", "r²SCAN+rVV10 single point with band energies, 3 runs (9 atoms, 102 k-points, cell with vacuum): from 12 s (bands at 30 k-points) to 25 s (bands at 157 k-points) on 16 vCPUs (AMD EPYC), summing to 53 s.", "Together these used 2.0 vCPU-hours."]}}